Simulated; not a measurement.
{"formula": "C12H12Br6N6Re", "space_group": "P-1", "property": "refractive index and optical absorption", "method": {"name": "r²SCAN+rVV10 by independent particles, moved to HSE06's gap, without excitons, local fields, phonons or spin–orbit coupling", "program": "dft", "known_error": "We have no test on magnets, and in our tests on 54 other crystals with direct gaps over 1.2 eV, it missed the refractive index measured below the gap by 3% on average."}, "notes": ["In a magnet one shift for all transitions is crude, and those within an ion's own shell, which colour many such crystals, are missing. If p, d or f levels of Re form a band edge, spin–orbit coupling mixes them, which can brighten a weak or forbidden transition, though not one that parity forbids.", "Spin–orbit coupling, which is left out, may change the gap and this spectrum.", "The onsets share the error of HSE06's gap. In our one test on a magnet of a 4d or 5d metal HSE06's gap was about 2 eV wider than the measured one, and in 44 magnetic insulators of 3d metals it missed by 0.7 eV on average.", "The remaining notes are on the crystal's structure and ground state.", "Without a U, the gap in r²SCAN+rVV10 of a compound with moments on an open d shell can be several times too narrow.", "With spin–orbit coupling a gap in r²SCAN+rVV10 is usually too narrow, so it needn't be nearer the real one than the gap without.", "The magnetic orders were compared without spin–orbit coupling, which is strong on Re, and can change which is lowest.", "r²SCAN+rVV10 can choose the wrong magnetic order, or give one to a crystal that really has none."], "caution": "The crystal's structure or ground state is in some doubt; see the notes after the results.", "structure": {"cell": {"a": 7.306, "b": 8.038, "c": 8.622, "alpha": 86.89, "beta": 77.81, "gamma": 83.64}, "sites": [["Re", "1a", 0, 0, 0], ["C", "2i", 0.1968, 0.4082, 0.5264], ["C", "2i", 0.2316, 0.5466, 0.5992], ["C", "2i", 0.2464, 0.3908, 0.3599], ["C", "2i", 0.322, 0.6669, 0.4976], ["C", "2i", 0.3337, 0.5108, 0.2591], ["C", "2i", 0.3728, 0.6495, 0.3323], ["N", "2i", 0.3846, 0.8145, 0.5228], ["N", "2i", 0.4609, 0.7886, 0.278], ["N", "2i", 0.4682, 0.8869, 0.3917], ["H", "2i", 0.1267, 0.31, 0.599], ["H", "2i", 0.1903, 0.5619, 0.7263], ["H", "2i", 0.2117, 0.2803, 0.3098], ["H", "2i", 0.3679, 0.4987, 0.1316], ["H", "2i", 0.3749, 0.8715, 0.628], ["H", "2i", 0.4807, 0.1761, 0.8356], ["Br", "2i", 0.0224, 0.9844, 0.2872], ["Br", "2i", 0.1237, 0.2823, 0.9736], ["Br", "2i", 0.3332, 0.8561, 0.9213]], "relaxed_in": "r²SCAN+rVV10", "starting_structure": "a measured one from the Crystallography Open Database"}, "values": {"refractive_index_at_long_wavelengths": 1.94, "electronic_permittivity": 3.78, "refractive_index_at_589_nm": 2.02, "refractive_index_at_589_nm_by_polarisation": {"at 30° from a": 1.81, "nearly perpendicular to the ab plane": 2.07, "at 24° from b": 2.16}, "birefringence_at_long_wavelengths": 0.308, "birefringence_at_589_nm": 0.35, "abbe_number": 16, "onset_of_direct_absorption_at_1_per_μm_eV": 3.12, "onset_above_band_gap_eV": 0.14, "onset_of_direct_absorption_at_10_per_μm_eV": 3.94, "direct_absorption_at_589_nm_per_μm": 0, "efficiency_of_an_ideal_solar_cell_0.5_μm_thick_by_direct_absorption_percent": 2.2}, "ground_state": {"method": "r²SCAN+rVV10", "program": "dft", "energy_above_hull_meV_per_atom": 248, "magnetic_order": "antiferromagnetic"}, "notes_on_the_results": {"notes": ["Every transition is moved up by 1.01 eV, which makes the least direct gap 2.99 eV, as in HSE06. That is also its band gap, to within 0.02 eV.", "The transition across r²SCAN+rVV10's least direct gap is forbidden or nearly so: its Kane energy 2|p|²/m is under 0.01 eV. The first transition at that point whose mean Kane energy is 1 eV or more lies 1.98 eV higher.", "The polarisations' onsets lie close together: their spread, from where one reaches 1 per μm to where all do, is 0.01 eV.", "Up to 10 eV, the mean ε₂, smoothed by 0.1 eV, has 5 peaks, of which the lowest in energy and the most prominent are 0.30 at 3.2 eV, 3.6 at 4.4 eV, 5.3 at 5.3 eV and 4.4 at 7.0 eV.", "Sunlight (AM1.5G) offers 1.9 mA/cm² above the band gap of 2.98 eV, of which a film 500 nm thick on a mirror, with no reflection at its front, absorbs 0.9. With only the radiative loss of a perfect absorber with that gap, a film's efficiency would be 2.2%.", "The remaining notes are on the crystal's structure and ground state.", "The spins lie 7.3 Å or more apart and hardly couple, so they would be paramagnetic at all but the lowest temperatures.", "The ground state's band edges weren't searched for again with spin–orbit coupling, so its gap with that may be too wide."]}, "run_times": {"this_property": ["HSE06 single point with band energies (74 atoms, 4 k-points, bands at 6 k-points, spin-polarised): 51 s on 32 vCPUs (AMD EPYC).", "r²SCAN+rVV10 single point with independent-particle optics (74 atoms, 48 k-points, 370 bands, k·p interpolation between the k-points, spin-polarised): 3.5 min on 16 vCPUs (AMD EPYC).", "r²SCAN+rVV10 single point with independent-particle optics (74 atoms, 48 k-points, 1 k-point for the optics, 113 empty bands, spin-polarised): 2.3 min on 16 vCPUs (AMD EPYC).", "Together these used 2.0 vCPU-hours."]}}